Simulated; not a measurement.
{"formula": "C8H20AuClN4O2", "space_group": "C2/c", "property": "relaxed structure and formation energy", "method": {"name": "r²SCAN+rVV10", "program": "dft", "known_error": "On molecular and organic crystals with hydrogen in our tests, none with a Hubbard U, it put 14 formation energies 0.1 eV per atom below their measured enthalpies, and made volumes 5% too small, on average. Its competing phases and elements may have used any of our builds. Put on one zero, their energies agreed within 0.13 meV per atom in nine of ten, but about one magnetic run in fifty ended in another state."}, "notes": ["The values with spin–orbit coupling rest on a further run, with no atom moved. All the others leave it out.", "The hull is built from a list of measured and predicted phases of these elements, in the same method. Most of those were relaxed by a learned potential and then loosely by DFT, which in a few left the potential's cell as it was.", "In our tests the cohesive energies of 22 transition metals missed by 0.4 eV per atom on average, and a compound carries its elements' errors in proportion.", "The formation energy leaves out zero-point energy, which matters with so much hydrogen, and in our tests those of compounds rich in N–H bonds lay 0.06 to 0.19 eV per atom below their measured enthalpies.", "The cohesive energy is relative to free atoms, and not to free molecules.", "An organic compound can lie far above the hull and still keep, since its bonds change only over high barriers.", "The groups are judged by their atoms' distances, and leave out bonds to metals.", "A label such as N1 counts that element's sites, in the structure's order.", "The formation energy is relative to N₂ molecules, H₂ molecules, fcc Au, graphite, O₂ molecules and Cl₂ molecules.", "Our list of phases has no other structure of this formula, so none was compared.", "In a crystal of molecules, the gap in r²SCAN+rVV10 was typically 35 to 45% narrower than by G₀W₀ in our tests."], "values": {"formation_energy_eV_per_atom": -0.285, "energy_above_hull_meV_per_atom": 162, "cohesive_energy_eV_per_atom": 4.13, "band_gap_eV": 3.88, "gap_is_direct": false, "least_direct_gap_eV": 3.94, "density_g_per_cm3": 2.29, "volume_Å3_per_atom": 8.81, "magnetic_order": "none", "formation_energy_with_spin_orbit_eV_per_atom": -0.285, "band_gap_with_spin_orbit_eV": 3.82, "least_direct_gap_with_spin_orbit_eV": 3.88, "covalent_groups_of_non_metals_per_formula_unit": {"C4H10N2O": 2}, "dimensions_of_bonding": 0, "is_polar": false, "nearest_neighbours_Å": {"H–O": 0.98, "N–H": 1.02, "H–C": 1.09, "N–C": 1.33, "Au–C": 2.05, "H–Cl": 2.12}, "neighbours": {"N1 and N2": "1 H at 1.02 Å and 2 C at 1.33 to 1.45 Å (C–N–C 124 to 125°)", "H1, H3, H5, H7, H8, H9 and H10": "1 C at 1.09 to 1.10 Å", "H2": "1 N at 1.02 Å, facing 1 Cl at 2.22 Å (N–H···Cl 171°)", "H4": "1 O at 0.98 Å, facing 1 Cl at 2.12 Å (O–H···Cl 165°)", "H6": "1 N at 1.02 Å, facing 1 O at 1.97 Å (N–H···O 149°)", "Au": "2 C at 2.05 Å (180° apart)", "C1": "2 N at 1.33 Å (117° apart) and 1 Au at 2.05 Å", "C2": "2 H at 1.09 Å (108° apart), 1 N at 1.45 Å and 1 C at 1.52 Å (N–C–C 111°)", "C3": "3 H (2 at 1.09 and 1 at 1.10 Å) and 1 N at 1.45 Å", "C4": "2 H at 1.09 and 1.10 Å (108° apart), 1 O at 1.42 Å and 1 C at 1.52 Å (O–C–C 111°)", "O": "1 H at 0.98 Å and 1 C at 1.42 Å", "Cl": "2 H at 2.12 Å (92° apart)"}, "lowest_mixture_of_other_formulas": [{"formula": "NH3·H2O", "space_group": "Pbca", "share_of_atoms": 0.389, "formation_energy_eV_per_atom": -0.675}, {"formula": "C", "share_of_atoms": 0.201}, {"formula": "NH4Cl", "space_group": "P-43m", "share_of_atoms": 0.167, "formation_energy_eV_per_atom": -0.706, "structure_is_from": "the Materials Project"}, {"formula": "NH3", "space_group": "P2_13", "share_of_atoms": 0.111, "formation_energy_eV_per_atom": -0.365, "structure_is_from": "the Materials Project"}, {"formula": "CH4", "space_group": "I-43m", "share_of_atoms": 0.104, "formation_energy_eV_per_atom": -0.258, "structure_is_from": "the Materials Project"}, {"formula": "Au", "share_of_atoms": 0.028}], "energy_above_that_mixture_meV_per_atom": 162}, "structure": {"cell": {"a": 12.47, "b": 6.729, "c": 15.918, "beta": 108.31}, "sites": [["N", "8f", 0.113, 0.3479, 0.453], ["N", "8f", 0.1207, 0.3555, 0.597], ["H", "8f", 0.0202, 0.2028, 0.6582], ["H", "8f", 0.0779, 0.2896, 0.3915], ["H", "8f", 0.0942, 0.41, 0.7171], ["H", "8f", 0.1256, 0.0056, 0.8031], ["H", "8f", 0.1307, 0.3471, 0.9847], ["H", "8f", 0.1768, 0.4707, 0.6081], ["H", "8f", 0.1742, 0.4219, 0.8938], ["H", "8f", 0.1938, 0.0098, 0.6894], ["H", "8f", 0.2222, 0.2824, 0.2618], ["H", "8f", 0.26, 0.4777, 1.0032], ["Au", "4a", 0, 0, 0], ["C", "8f", 0.0855, 0.2642, 0.5191], ["C", "8f", 0.1007, 0.2822, 0.6765], ["C", "8f", 0.1729, 0.4651, 0.9594], ["C", "8f", 0.1961, 0.1459, 0.7282], ["O", "8f", 0.1878, 0.1011, 0.8132], ["Cl", "4e", 0, 0.2119, 0.25]], "relaxed_in": "r²SCAN+rVV10", "before_relaxation": {"source": "a measured one from the Crystallography Open Database", "space_group": "C2/c", "cell": {"a": 12.807, "b": 6.789, "c": 16.07, "beta": 108.42}, "sites": [["N", "8f", 0.1086, 0.3466, 0.4532], ["N", "8f", 0.1226, 0.3478, 0.597], ["H", "8f", 0.0329, 0.2033, 0.6607], ["H", "8f", 0.0861, 0.288, 0.4017], ["H", "8f", 0.0989, 0.388, 0.7142], ["H", "8f", 0.134, 0.016, 0.805], ["H", "8f", 0.1365, 0.3677, 0.987], ["H", "8f", 0.1615, 0.4562, 0.6007], ["H", "8f", 0.1663, 0.425, 0.9006], ["H", "8f", 0.1926, 0.0159, 0.6938], ["H", "8f", 0.2326, 0.2972, 0.2651], ["H", "8f", 0.2464, 0.4891, 0.995], ["Au", "4a", 0, 0, 0], ["C", "8f", 0.0845, 0.2603, 0.5193], ["C", "8f", 0.1038, 0.275, 0.6766], ["C", "8f", 0.1695, 0.4685, 0.9595], ["C", "8f", 0.1955, 0.139, 0.7274], ["O", "8f", 0.1866, 0.0925, 0.8117], ["Cl", "4e", 0, 0.22, 0.25]]}}, "measured": ["Measured at 90 K: a = 12.807 Å, b = 6.789 Å, c = 16.070 Å and β = 108.42° (Rios et al., Dalton Transactions, 2008; COD 7004426). The relaxed volume is 4.3% smaller. In the measured cell, the relaxed fractional coordinates put every atom but H within 0.07 Å of its measured place, and every H within 0.22 Å. A measured place of H is often rough, above all where it was found with X-rays, which hardly see H and put it too near the atom that it is bonded to."], "notes_on_the_results": {"notes": ["DFT reaches this structure both by itself and after a learned potential has taken the relaxation's first steps. No distortion of lower symmetry was looked for, except any that an order of spins or orbitals brings, so the crystal may be unstable against one.", "The strongest bonds, judged by their lengths, form separate AuC₈O₂N₄H₂₀ groups and single Cl atoms, and the shortest contact between those is H–O at 1.97 Å. That joins two of one kind of part, and not parts of different kinds. Between atoms other than H it is N–O at 2.89 Å.", "No moments survive from a start with parallel spins.", "The band gap is indirect, from the zone-boundary point k = (1, 0, 0) to a point near k = (0, 0.62, 0). The least direct gap lies at a point near k = (0.83, 0.39, −0.4). Here k is in the reciprocal axes of the conventional cell."]}, "run_times": {"relaxation_and_ground_state": ["The learned potential PET-MAD, first guess at the structure, which DFT may not use (72 atoms): 22 s on 4 vCPUs (Intel Xeon).", "r²SCAN+rVV10 single point, 3 runs (72 atoms, 15 k-points): from 9 s to 26 s (spin-polarised) on 16 vCPUs (Intel Xeon), summing to 55 s.", "r²SCAN+rVV10 relaxation, 4 runs (72 atoms): from 27 s (72 k-points, 2 steps) to 41 s (15 k-points, 15 steps) on 16 vCPUs (Intel Xeon), summing to 2.1 min.", "r²SCAN+rVV10 single point with band energies, 3 runs (72 atoms, 15 k-points): from 21 s (bands at 17 k-points) to 37 s (bands at 42 k-points) on 16 vCPUs (Intel Xeon), summing to 95 s.", "r²SCAN+rVV10+SOC single point with band energies (72 atoms, 15 k-points, bands at 10 k-points): 29 s on 16 vCPUs (Intel Xeon).", "Together these used 83 vCPU-minutes."]}}